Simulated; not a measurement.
{"formula": "Ti3Au2In3", "space_group": "P-62m", "property": "magnetic ground state among collinear orders", "method": {"name": "r²SCAN", "program": "dft", "known_error": "On metals with no moment on V to Ni or in an f shell in our tests, it told rightly whether a magnet has a net moment or is an antiferromagnet in 4 of 7, gave moments to 7 of 18 that have no magnetic order, and made weak magnets' moments several times too large. Its competing phases and elements may have used any of our builds. Put on one zero, their energies agreed within 0.13 meV per atom in nine of ten, but about one magnetic run in fifty ended in another state."}, "notes": ["The moments are spins alone, and a site's is that within a sphere whose radius is about 0.4 of its atom's shortest bond.", "The values with spin–orbit coupling rest on a further run, with no atom moved and the spins started along c. All the others leave it out.", "The polarisation is averaged over about 0.1 eV.", "r²SCAN can give a metal moments that are too large, or that the real one lacks, and can choose the wrong order."], "caution": "Some of these results are doubtful; see the notes after them.", "structure": {"cell": {"a": 7.524, "c": 3.095}, "sites": [["Ti", "3f", 0.3934, 0, 0], ["Au", "2d", "1/3", "2/3", 0.5], ["In", "3g", 0.761, 0, 0.5]], "relaxed_in": "r²SCAN", "starting_structure": "a calculated one from the Alexandria database"}, "values": {"magnetic_order": "ferrimagnetic", "kind_of_order_is_decided_in_this_method": false, "net_moment_μB_per_formula_unit": 0.72, "magnetisation_T": 0.055, "site_moments_μB": {"Ti": [0.71, -0.82]}, "spin_polarisation_at_fermi_level_percent": 12, "with_spin_orbit": {"sizes_of_spin_moments_μB": {"Ti": 0.77}, "net_spin_moment_μB_per_formula_unit": 0.89}, "without_it_on_the_same_k_points": {"sizes_of_spin_moments_μB": {"Ti": 0.79}, "net_spin_moment_μB_per_formula_unit": 0.91}, "list_of_orders": [{"order": "the ground state's order (spins opposed in none of the Ti–Ti pairs at 3.09 Å, 2/3 at 4.01 Å and 2/3 at 5.13 Å)", "energy_meV_per_magnetic_atom": -22}, {"order": "spins opposed in none of the Ti–Ti pairs at 3.09 Å, 1/3 at 4.01 Å and 2/3 at 5.13 Å", "energy_meV_per_magnetic_atom": -22}, {"order": "spins opposed in none of the Ti–Ti pairs at 3.09 Å, 2/3 at 4.01 Å and none at 5.13 Å", "energy_meV_per_magnetic_atom": -14.9}, {"order": "parallel spins (0.6 μB on Ti)", "energy_meV_per_magnetic_atom": 0}, {"order": "spins opposed in all of the Ti–Ti pairs at 3.09 Å, 2/3 at 4.01 Å and 2/3 at 5.13 Å (0.5 μB on Ti)", "energy_meV_per_magnetic_atom": 9.9}]}, "ground_state": {"method": "r²SCAN", "program": "dft", "energy_above_hull_meV_per_atom": 20}, "notes_on_the_results": {"notes": ["By their coarse meshes of k-points, the list's energies can be several meV off.", "The magnetic order is undecided, since the lowest states are too close to rank with confidence. One of them has opposed spins and no net moment, and the values are for another. Spins are parallel out to 3.09 Å, and opposed in 2/3 of the Ti–Ti pairs at 4.01 Å and in 2/3 at 5.07 Å.", "This is the lowest state found from nine collinear starts. The list's distances and energies, per Ti, are from rougher runs with fewer k-points, on the structure relaxed from parallel spins. With the full k-points, and relaxed only where that promised a gain, this state lies 22 meV per Ti below parallel spins. Relaxing this order promised next to no gain, so its structure is the one to which the parallel start relaxed. The list leaves out further states, from +10.1 up.", "By our own fit to the orders' energies, the couplings compete. So a non-collinear order, which this search leaves out, is likely to be lower."]}}